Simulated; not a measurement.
{"formula": "ZrSnO3", "space_group": "R-3", "property": "large polarons", "method": {"name": "r²SCAN+rVV10, by Fröhlich's model and Feynman's solution of it, from the band masses, the Born charges and the vibrations at Γ, with the response to a field in r²SCAN", "program": "dft", "known_error": "In our tests on six simple semiconductors and halides, the electrons' coupling lay within 20% of the value that follows from measurements in five (listed by Devreese, arXiv:cond-mat/0004497) and was half of it in CuCl (whose measured phonon we took from memory), and holes, edges of d or f bands and compounds of Pb, Bi or Po weren't tested."}, "notes": ["Spin–orbit coupling is left out. Where an edge is made of the levels of Sn, other than s levels, it can change that carrier's mass severalfold, and the other values change with the mass.", "Masses are in electron masses, at the polar phonons' energy from each band edge, and α is the Fröhlich coupling. The model leaves out short-range forces, which can trap a carrier whatever its α.", "Here k is in the reciprocal vectors of the cell that is given.", "The remaining notes are on the crystal's structure and ground state.", "The gap in r²SCAN+rVV10 is typically 20 to 30% too narrow, by our tests."], "structure": {"cell": {"a": 5.425, "c": 20.283}, "sites": [["Zr", "6c", 0, 0, 0.1677], ["Sn", "6c", 0, 0, 0.392], ["O", "18f", 0.0017, 0.3425, 0.5542]], "relaxed_in": "r²SCAN+rVV10", "starting_structure": "a calculated one from the Alexandria database"}, "values": {"electron_frohlich_coupling": null, "electron_polaron_binding_meV": null, "electron_polaron_mass_m_e": null, "hole_frohlich_coupling": 1.63, "hole_polaron_binding_meV": 118, "hole_polaron_mass_m_e": 0.83, "mean_longitudinal_polar_phonon_meV": 71}, "ground_state": {"method": "r²SCAN+rVV10", "program": "dft", "energy_above_hull_meV_per_atom": 165, "magnetic_order": "none"}, "notes_on_the_results": {"notes": ["ε∞ is 4.59 and ε₀ is 15.7, and 1/ε∞ − 1/ε₀, as a mean over directions, is 0.151. The longitudinal polar modes that screen most lie between 39 and 83 meV.", "Electrons, at a point near k = (0.23, 0.4, 0.2): the conductivity mass is 1.3, and α uses ⟨√m⟩² = 1.6. Summed over the polar modes, α is 2.70, and with a mean phonon of 71 meV the length √(ħ/2mω) is 5.8 Å. The polaron is bound by 198 meV, and its mass is 3.1. With the band's anisotropy, the coupling adds to the polaron's mass, to first order, as α = 3.90 would in a round band. By direction and band, the masses run from about 0.55 to 18 or more, so one mass stands for them only roughly. So heavy a carrier, with so short a length, may really be a small polaron, which this model doesn't describe. The band is no ellipsoid, and by a rough estimate its warping could change the polaron's mass by over a fifth. None of these numbers for the electrons counts as a value, since in some directions their band turns back short of the energy at which its mass is fitted, so that the fitted masses jump from one direction to the next, and since in r²SCAN+rVV10 another valley at a point near k = (0.38, 0.17, 0.15), or a flat stretch of the band, lies within 0.05 eV of their edge, and the model leaves that out.", "Holes, at Γ: the conductivity mass is 0.61, and α uses ⟨√m⟩² = 0.59. Summed over the polar modes, α is 1.63, and with a mean phonon of 71 meV the length √(ħ/2mω) is 9.5 Å. The polaron is bound by 118 meV, and its mass is 0.83.", "Each band within 0.12 eV of an edge is calculated out to 0.4 Å⁻¹ from it, and interpolated smoothly between the calculated directions. The conductivity mass is from the carriers' mean squared speed in those bands, by Boltzmann's weights. Their kT is set to two fifths of the phonons' energy, so that a parabolic band's current would be carried at that energy.", "For the coupling and the range of masses, a band is taken as a parabola in each direction, which understates α and the polaron's mass where it flattens further out. Where it doesn't reach the phonons' energy, the parabola is fitted where it comes nearest to that, and is rough. In the coupling, a split-off band counts by its Boltzmann factor at 300 K, or is left out if it's over 0.04 eV away and flat in some direction. A polaron's mass is the conductivity mass times the factor that Feynman's whole solution gives for the ellipsoid that best fits its band."]}, "run_times": {"this_property": ["r²SCAN+rVV10 finite-difference Γ-point phonons with their ground state (10 atoms, 81 k-points): 66 s on 4 vCPUs (Intel Xeon 6975P-C).", "r²SCAN DFPT permittivity and Born charges with their ground state (10 atoms, 81 k-points, further k-points of its own for the field's response): 10 s on 4 vCPUs (AMD EPYC 9R05).", "r²SCAN+rVV10 single point with band energies, 2 runs (10 atoms, 81 k-points): 8 s (bands at 77 k-points) and 14 s (bands at 393 k-points) on 16 vCPUs (AMD EPYC).", "r²SCAN+rVV10 single point with band energies (10 atoms, 81 k-points, bands at 15 k-points): 9 s on 4 vCPUs (AMD EPYC).", "r²SCAN+rVV10 single point with band energies (10 atoms, 81 k-points, bands at 15 k-points): 14 s on 4 vCPUs (Intel Xeon).", "Together these used 12 vCPU-minutes."]}}